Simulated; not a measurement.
{"formula": "Ba5Cr3O12F", "space_group": "P6_3", "property": "relaxed structure and formation energy", "method": {"name": "r²SCAN+U (U = 1 eV on Cr)", "program": "dft", "known_error": "On oxides and halides with a U in our tests, it missed measured formation enthalpies by 0.03 eV per atom and volumes by 1% on average. Its competing phases and elements may have used any of our builds. Put on one zero, their energies agreed within 0.13 meV per atom in nine of ten, but about one magnetic run in fifty ended in another state."}, "notes": ["A learned potential took the relaxation's first steps, and DFT finished it. No distortion of lower symmetry was looked for, except any that an order of spins or orbitals brings, so the crystal may be unstable against one.", "The hull is built from a list of measured and predicted phases of these elements, in the same method. Most of those were relaxed by a learned potential and then loosely by DFT, which in a few left the potential's cell as it was.", "The energies of the metals with a U, and of O₂, F₂ and Cl₂, each have a shift that is fitted to measured formation enthalpies.", "In our tests on fluorides of Cr and Co, the method favoured the metal's higher valence by about 0.2 eV per metal atom, which bears on the energy above the hull.", "A label such as Ba1 counts that element's sites, in the structure's order.", "The formation energy is relative to bcc Ba, Cr's fitted energy, O₂'s fitted energy and F₂'s fitted energy.", "r²SCAN+U can choose the wrong magnetic order, or give one to a crystal that really has none.", "With a U, an order of the d orbitals can distort a crystal far more than it really does."], "caution": "Some of these results are doubtful; see the notes after them.", "values": {"formation_energy_eV_per_atom": -2.794, "energy_above_hull_meV_per_atom": 0, "band_gap_eV": 0.64, "gap_is_direct": false, "least_direct_gap_eV": 0.65, "density_g_per_cm3": 4.75, "volume_Å3_per_atom": 17.55, "magnetic_order": "ferromagnetic", "kind_of_order_is_decided_in_this_method": false, "net_moment_μB_per_formula_unit": 3.0, "dimensions_of_bonding": 3, "is_polar": true, "nearest_neighbours_Å": {"Cr–O": 1.69, "Ba–F": 2.59, "Ba–O": 2.66}, "neighbours": {"Ba1": "9 O (3 at 2.73, 3 at 2.75 and 3 at 2.97 Å)", "Ba2": "9 O (3 at 2.72, 3 at 2.73 and 3 at 3.14 Å)", "Ba3": "1 F at 2.59 Å and 6 O at 2.66 to 2.87 Å [distorted BaFO₆ pentagonal bipyramid; 1 more O at 3.64 Å]", "Cr": "4 O (1 at 1.69 and 3 at 1.70 Å) [CrO₄ tetrahedron, angles 105 to 114°]", "O1, O2 and O4": "1 Cr at 1.69 to 1.70 Å and 3 Ba at 2.71 to 3.14 Å", "O3": "1 Cr at 1.70 Å and 3 Ba (1 at 2.66, 1 at 2.72 and 1 at 2.73 Å)", "F": "3 Ba at 2.59 Å"}, "shortest_distances_of_other_pairs_Å": {"Ba–Cr": 3.47, "Ba–Ba": 3.93}, "lowest_mixture_of_other_formulas": [{"formula": "Ba3Cr2O8", "space_group": "C2", "share_of_atoms": 0.929, "formation_energy_eV_per_atom": -2.686, "structure_is_from": "the Materials Project"}, {"formula": "BaF2", "space_group": "Fm-3m", "share_of_atoms": 0.071, "formation_energy_eV_per_atom": -4.197, "structure_is_from": "the Materials Project"}], "energy_above_that_mixture_meV_per_atom": 0}, "structure": {"cell": {"a": 10.4, "c": 7.867}, "sites": [["Ba", "2b", "1/3", "2/3", 0], ["Ba", "2b", "1/3", "2/3", 0.5002], ["Ba", "6c", 0.0153, 0.2554, 0.253], ["Cr", "6c", 0.0334, 0.4018, 0.7539], ["O", "6c", 0.085, 0.34, 0.5815], ["O", "6c", 0.0969, 0.3564, 0.929], ["O", "6c", 0.1259, 0.5907, 0.7496], ["O", "6c", 0.1547, 0.6758, 0.2527], ["F", "2a", 0, 0, 0.2779]], "relaxed_in": "r²SCAN+U (U = 1 eV on Cr)", "before_relaxation": {"source": "a calculated one from the Materials Project", "space_group": "P6_3/m", "cell": {"a": 10.582, "c": 7.978}, "sites": [["Ba", "4f", "1/3", "2/3", 0.0011], ["Ba", "6h", 0.2528, 0.0106, 0.25], ["Cr", "6h", 0.0299, 0.6298, 0.25], ["O", "6h", 0.1272, 0.5381, 0.25], ["O", "6h", 0.4787, 0.3204, 0.25], ["O", "12i", 0.0855, 0.74, 0.0752], ["F", "2a", 0, 0, 0.25]]}}, "notes_on_the_results": {"notes": ["The crystal's relaxation began in space group P6_3/m with 42 atoms in the primitive cell, and didn't keep that symmetry.", "Through their 9 O, Ba1 and Ba2 each share faces with 2 Ba, edges with 6 Ba and 3 Cr, and corners with 3 Cr. Through its 6 O and 1 F, Ba3 shares edges with 4 Ba and 1 Cr, and corners with 6 Ba and 4 Cr. Through its 4 O, Cr shares edges with 3 Ba, and corners with 6 Ba.", "Another structure of this formula, one from the Materials Project in space group P6_3/m, lies 3 meV per atom above the crystal, which counts as a tie, and has nearly the same volume.", "The magnetic order is undecided, since the lowest states are too close to rank with confidence.", "Occupations of the d shells' natural orbitals, out of 1 for each spin, with U = 1 eV on Cr: Cr, majority 0.96, 0.43 × 2, 0.42, 0.38 and minority 0.38 × 2, 0.36, 0.33, 0.27.", "The electrons with a U may settle in several states, and this is the lowest that a search found in this cell. The orbitals with a U have less symmetry than the starting structure, and the atoms were free to follow.", "The band gap is indirect, from K to a point near k = (0.17, 0.17, 0.3). Both edges of the gap belong to the majority spin. The least direct gap within one spin lies at a point near k = (0.27, 0.2, 0.29). Here k is in the reciprocal axes of the conventional cell.", "In our tests on oxides of tetravalent or pentavalent Cr, so narrow a gap in r²SCAN with a U was typically a quarter of HSE06's. So it may be several times too narrow, though the only one that we could set against measurement was too wide."]}, "run_times": {"relaxation_and_ground_state": ["The learned potential PET-OMat, first guess at the structure, which DFT may not use (42 atoms): 10 s on 4 vCPUs (AMD EPYC).", "r²SCAN+U single point, 12 runs: from 21 s (42 atoms, 12 k-points, spin-polarised, light settings) to 4.7 min (42 atoms, 80 k-points, spin-polarised) on 4 vCPUs, summing to 22 min.", "r²SCAN+U single point, 12 runs (spin-polarised): from 18 s (42 atoms, 3×3×3 k-mesh) to 2.6 min (84 atoms, 40 k-points) on 16 vCPUs, summing to 17 min.", "r²SCAN+U single point, 2 runs (42 atoms, 36 k-points, spin-polarised, light settings): 5 s each on one H100 GPU.", "r²SCAN+U search for the lowest filling of the orbitals, 2 runs (42 atoms, 2×2×2 k-mesh, spin-polarised, light settings): 4.8 to 6.5 min each on 16 vCPUs.", "r²SCAN+U search for the lowest filling of the orbitals (42 atoms, 2×2×2 k-mesh, spin-polarised, light settings): 37 s on 4 vCPUs (AMD EPYC).", "r²SCAN+U relaxation (42 atoms, 36 k-points, spin-polarised, 6 steps): 8 s on one H100 GPU.", "r²SCAN+U relaxation (42 atoms, 36 k-points, spin-polarised, 2 steps): 3.5 min on 4 vCPUs (Intel Xeon Platinum 8259CL).", "r²SCAN+U single point with band energies, 2 runs (42 atoms, 80 k-points, spin-polarised): 71 s (bands at 54 k-points) and 2.3 min (bands at 57 k-points) on 16 vCPUs (AMD EPYC).", "Together these used 10 vCPU-hours and 19 s of an H100."]}}